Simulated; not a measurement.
{"formula": "Y3Ir6P5", "space_group": "Pmmn", "property": "electric field gradients and quadrupole couplings", "method": {"name": "r²SCAN", "program": "dft", "known_error": "These runs use's own PAW data, which differ from the ground state's."}, "notes": ["The gradients are for atoms at rest. Vzz is the tensor's principal value of largest size. A coupling is the size of eQVzz/h, for the isotope's tabulated quadrupole moment Q (Stone, IAEA, INDC(NDS)-0833, 2021). A site's number counts its element's sites in the structure's order.", "Spin–orbit coupling is left out, which can move the gradients at and beside Ir. In our tests it moved some heavy elements' by next to nothing, and Bi's in Bi₂Se₃ by over half."], "caution": "Some of these results are doubtful; see the notes after them.", "structure": {"origin_choice": 2, "cell": {"a": 3.839, "b": 12.06, "c": 9.88}, "sites": [["Y", "2a", 0.25, 0.25, 0.2306], ["Y", "4e", 0.25, 0.5985, 0.2592], ["Ir", "2b", 0.25, 0.75, 0.0196], ["Ir", "2b", 0.25, 0.75, 0.5229], ["Ir", "4e", 0.25, 0.0823, 0.475], ["Ir", "4e", 0.25, 0.5498, 0.8883], ["P", "2a", 0.25, 0.25, 0.6155], ["P", "4e", 0.25, 0.1304, 0.9691], ["P", "4e", 0.25, 0.579, 0.6592]], "relaxed_in": "r²SCAN", "starting_structure": "a calculated one from the Alexandria database"}, "values": {"sites": {"Y1": {"Vzz_1e21_V_per_m2": -5.18, "asymmetry": 0.6}, "Y2": {"Vzz_1e21_V_per_m2": -2.38, "asymmetry": 0.76}, "Ir1": {"Vzz_1e21_V_per_m2": -5.97, "asymmetry": 0.28, "Vzz_axis": "along a", "isotope": "191Ir", "quadrupole_coupling_size_MHz": 118, "highest_NQR_line_MHz": 59.7}, "Ir2": {"Vzz_1e21_V_per_m2": 7.52, "asymmetry": 0.83, "Vzz_axis": "along b", "isotope": "191Ir", "quadrupole_coupling_size_MHz": 148, "highest_NQR_line_MHz": 82.3}, "Ir3": {"Vzz_1e21_V_per_m2": -6.87, "asymmetry": 0.73, "Vzz_axis": "at 56° to its shortest bond (to P)", "isotope": "191Ir", "quadrupole_coupling_size_MHz": 136, "highest_NQR_line_MHz": 73.6}, "Ir4": {"Vzz_1e21_V_per_m2": -5.11, "asymmetry": 0.49, "Vzz_axis": "at 90° to its shortest bond (to P)", "isotope": "191Ir", "quadrupole_coupling_size_MHz": 101, "highest_NQR_line_MHz": 52.3}, "P1": {"Vzz_1e21_V_per_m2": -2.55, "asymmetry": 0.2}, "P2": {"Vzz_1e21_V_per_m2": 2.4, "asymmetry": 0.0}, "P3": {"Vzz_1e21_V_per_m2": 3.7, "asymmetry": 0.3}}}, "ground_state": {"method": "r²SCAN", "program": "dft", "energy_above_hull_meV_per_atom": 86, "magnetic_order": "none"}, "notes_on_the_results": {"notes": ["At Ir1, a coarser mesh of k-points changes the gradient by 10%.", "By Löwdin's projections in the DFT code, Ir1's d orbitals hold 8.04 electrons, and dxy + dx²−y² − (dxz + dyz)/2 − dz² is +0.17, with z along the axis of Vzz; Ir2's d orbitals hold 8.06 electrons, and dxy + dx²−y² − (dxz + dyz)/2 − dz² is +0.02, with z along the axis of Vzz; Ir3's d orbitals hold 8.06 electrons, and dxy + dx²−y² − (dxz + dyz)/2 − dz² is −0.10, with z along the axis of Vzz. These counts move charge from anions to cations, so they compare only between sites with like neighbours, and to about 0.03 electron. A positive imbalance makes Vzz more positive, but uneven p orbitals, which aren't counted, often outweigh it.", "The gradient at Ir1, Ir2, Ir3 and Ir4 is less sure than the known error says.", "At Y1, Y2, P1, P2 and P3, a coarser mesh of k-points may change the gradient by up to a quarter, or by 0.04 × 10²¹ V/m² where it is small.", "Where the asymmetry is near 1, Vzz's sign and axis say little."]}, "run_times": {"this_property": ["r²SCAN single point with electric field gradients (28 atoms, 216 k-points): 2.5 min on 4 vCPUs (Intel Xeon).", "r²SCAN single point with electric field gradients on a coarser k-mesh as a check (28 atoms, 126 k-points): 1.7 min on 4 vCPUs (Intel Xeon).", "r²SCAN single point (28 atoms, 216 k-points): 20 s on 16 vCPUs (AMD EPYC).", "Together these used 22 vCPU-minutes."]}}